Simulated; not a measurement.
{"material": "ScCu on ZnO(000-1)", "family": "contacts to zinc oxide and gallium oxide", "design": {"semiconductor": "ZnO", "face": "(000-1)", "contact": "ScCu"}, "name": "ScCu on ZnO(000-1)", "semiconductor": "ZnO", "semiconductor_face": "(000-1)", "contact": "ScCu", "contact_structure": "relaxed from COD 1523972", "contact_space_group": "Pm-3m", "spin": "none, so any magnetic order is left out", "terminating_element": null, "segregated_element": null, "method": "Periodic cells of alternating semiconductor and contact, each with two interfaces and its own orientation of the contact, which takes the strain. The learned potential PET-MAD chose each cell's endings and arrangement. Our DFT code then relaxed all but the semiconductor's middle in r²SCAN (PAW, 480 eV). A barrier joins r²SCAN's Fermi level to the bulk's HSE06 band edges through the electrostatic potential in that middle, with spin–orbit coupling in the valence edge. It is the named face's, and the interface energy is the mean of that face's and the opposite one's. The interface energy is against the bulk semiconductor and the strained contact, whose strain energy is the learned potential's, at the chemical potentials given, which are in the middle of any range that is left free, and against the pure element for any added atoms. That with no reservoir has each cell at the potentials that favour it least, of those that the two crystals allow. A relaxation has settled once its forces are under 0.12 eV/Å and the next step promises under 0.03 eV, or once they are under 0.35 eV/Å and two steps have gained under 0.03 eV.", "check_against_measurements": {"summary": "This method failed its comparison with measurements on such contacts. Against published electron barriers of 28 contacts on ZnO and β-Ga₂O₃, it was 0.57 eV off (root mean square), and 0.28 eV too low on average. The difference between two contacts was 0.75 eV off, which is worse than the 0.25 eV of predicting none, as it makes barriers vary with the metal far more than measured ones do. Compounds and interface energies are unchecked. That comparison came before the search was made to favour stoichiometric faces, and a rerun of most of its cases was still worse than predicting none. The calculated gaps of ZnO and β-Ga₂O₃ are only 2.50 and 4.19 eV, against a measured 3.35 (as quoted in Allen's thesis, University of Canterbury, 2008) and 4.88 (as quoted by Mock et al., Physical Review B 96, 245205, 2017), so hole barriers are probably too low. So these values are this method's, and aren't known to be a real contact's.", "properties": {}}, "notes": ["on this polar face the barrier is rough, as the potential's slope in the semiconductor's middle is followed in a straight line to the face", "every interface is clean and at 0 K; the search lets the outer 3 to 4 Å of each crystal mix, which for a reactive metal can take up most or all of the contact, as that may be only 11 Å thick", "the search is short and can miss the lowest arrangement, and the barriers have no image lowering or band bending", "the k-mesh is shifted to leave out the zone's centre, so states at a band's very edge aren't sampled; a negative barrier means that the Fermi level lies in the band, and its size is rough", "VASP supplied the band edges' small steps from the k-mesh to the true extrema, and the spin–orbit shift", "in choosing the cells, any more or less O than a stoichiometric face has was priced at whichever end of the semiconductor's range of chemical potentials favours it least", "the search could add or remove outer atoms, so the element that meets the contact needn't be the one that usually ends this face"], "caution": "Some of these results are doubtful; see the notes after them.", "electron_barrier_eV": -0.6, "hole_barrier_eV": 3.1, "hse06_band_gap_eV": 2.5, "interface_energy_J_per_m2": -6.06, "interface_energy_with_no_reservoir_J_per_m2": -4.22, "values_are": "means over the cells", "cells_without_a_result": 0, "barrier_standard_error_eV": 0.27, "barrier_standard_error_is": "from the 0.27 eV by which such a contact's cells usually scatter", "chemical_potentials_against_the_elements_eV": {"Zn": -1.64, "O": -1.64, "Sc": -0.29, "Cu": -0.29}, "cells": [{"contact_face": "(111)", "contact_strains_percent": [-6.4, -6.4], "area_angstrom2": 63.6, "formula": "Cu26O64Sc31Zn56", "electron_barrier_eV": -0.6, "hole_barrier_eV": 3.1, "interface_energy_J_per_m2": -6.06, "rough_electron_barrier_at_the_opposite_face_eV": 0.16, "depth_of_the_deepest_atom_whose_bonding_differs_from_the_bulks_angstrom": 5.3, "k_mesh": [4, 4, 1], "largest_force_eV_per_angstrom": 0.084, "relaxation_settled": true, "thickest_mixed_layer_angstrom": 3.3, "contact_atoms": 57, "contact_atoms_over_3.6_angstrom_from_the_semiconductors": 23, "structure_from_the_learned_potential": {"lattice_angstrom": [[6.478, 5.61, 0.0], [-8.097, 2.805, 0.0], [-0.169, 1.902, 38.453]], "species": ["Cu", "Cu", "Cu", "Cu", "Cu", "Cu", "Sc", "Cu", "Cu", "Sc", "Sc", "Sc", "O", "O", "O", "O", "O", "O", "Sc", "O", "O", "Sc", "Sc", "Sc", "Sc", "O", "O", "O", "O", "O", "Zn", "O", "O", "Zn", "Zn", "Zn", "Zn", "Zn", "Zn", "Zn", "Zn", "Zn", "Zn", "Zn", "Zn", "Zn", "O", "O", "O", "O", "O", "O", "O", "Zn", "Zn", "Zn", "Zn", "Zn", "Zn", "Zn", "O", "O", "O", "O", "O", "O", "O", "Zn", "Zn", "Zn", "Zn", "Zn", "Zn", "Zn", "O", "O", "O", "O", "O", "O", "O", "Zn", "Zn", "Zn", "Zn", "Zn", "Zn", "Zn", "O", "O", "O", "O", "O", "O", "O", "Zn", "Zn", "Zn", "Zn", "Zn", "Zn", "Zn", "O", "O", "O", "O", "O", "O", "O", "Zn", "Zn", "Zn", "Zn", "Zn", "Zn", "Zn", "O", "O", "O", "O", "O", "O", "O", "Zn", "Zn", "Zn", "Zn", "Zn", "Zn", "Sc", "O", "O", "Cu", "O", "Sc", "O", "Sc", "Sc", "Sc", "Sc", "O", "O", "Cu", "O", "Zn", "Sc", "Cu", "Cu", "Sc", "Cu", "Cu", "Sc", "Sc", "Cu", "Cu", "Cu", "Cu", "Sc", "Sc", "Sc", "Sc", "Cu", "Cu", "Cu", "Cu", "Sc", "Sc", "Sc", "Sc", "Cu", "Cu", "Cu", "Cu", "Sc", "Sc", "Sc", "Sc"], "cartesian_positions_angstrom": [[4.301, 4.962, -15.754], [-3.038, 3.375, -15.389], [1.262, 2.025, -14.93], [-4.373, 5.427, -15.283], [-7.818, 2.591, -15.337], [0.468, 6.351, -14.964], [-3.431, 0.882, -13.738], [2.231, 3.967, -13.78], [-2.589, 6.652, -13.971], [-1.08, 4.622, -12.697], [-4.623, 4.221, -12.793], [-0.172, 0.813, -12.763], [-4.266, 2.116, -12.331], [2.991, 3.232, -12.038], [-2.133, 0.52, -12.075], [-2.817, 4.29, -11.847], [-6.441, 3.699, -11.981], [-0.585, 2.762, -12.073], [-6.161, 1.717, -11.634], [-1.697, 7.136, -12.202], [0.1, 5.185, -11.1], [-2.498, 2.366, -11.156], [1.288, 3.391, -10.844], [4.388, 4.243, -10.982], [-0.656, 5.842, -9.258], [-2.551, 6.316, -9.528], [0.272, 7.554, -9.65], [2.699, 4.484, -9.801], [0.471, 2.331, -9.393], [-2.821, 2.112, -9.281], [-6.925, 3.456, -8.635], [-0.357, 0.008, -7.57], [0.257, 5.18, -7.642], [2.521, 5.28, -8.03], [3.068, 2.292, -7.484], [0.527, 3.196, -7.583], [-1.526, 1.694, -7.827], [-4.249, 2.694, -8.137], [-3.164, 6.813, -7.738], [-4.822, 2.817, -5.605], [-3.25, 5.61, -5.566], [-1.576, 2.803, -5.663], [0.029, 5.608, -5.616], [-0.02, 0.013, -5.562], [1.625, 2.804, -5.452], [3.231, 5.652, -5.674], [-6.466, 3.703, -4.919], [3.227, 3.785, -4.872], [-3.198, 3.748, -4.932], [-1.593, 6.532, -4.965], [-1.643, 0.921, -4.901], [-0.011, 3.769, -4.886], [1.605, 6.575, -4.938], [-6.478, 3.74, -2.929], [3.239, 3.74, -2.929], [-3.239, 3.74, -2.929], [-1.619, 6.545, -2.929], [-1.619, 0.935, -2.929], [0.0, 3.74, -2.929], [1.619, 6.545, -2.929], [-4.858, 2.805, -2.296], [-3.239, 5.61, -2.296], [-1.619, 2.805, -2.296], [0.0, 5.61, -2.296], [0.0, 0.0, -2.296], [1.619, 2.805, -2.296], [3.239, 5.61, -2.296], [-4.858, 2.805, -0.316], [-3.239, 5.61, -0.316], [-1.619, 2.805, -0.316], [0.0, 5.61, -0.316], [0.0, 0.0, -0.316], [1.619, 2.805, -0.316], [3.239, 5.61, -0.316], [-6.478, 3.74, 0.316], [3.239, 3.74, 0.316], [-3.239, 3.74, 0.316], [-1.619, 6.545, 0.316], [-1.619, 0.935, 0.316], [0.0, 3.74, 0.316], [1.619, 6.545, 0.316], [-6.478, 3.74, 2.296], [3.239, 3.74, 2.296], [-3.239, 3.74, 2.296], [-1.619, 6.545, 2.296], [-1.619, 0.935, 2.296], [0.0, 3.74, 2.296], [1.619, 6.545, 2.296], [-4.858, 2.805, 2.929], [-3.239, 5.61, 2.929], [-1.619, 2.805, 2.929], [0.0, 5.61, 2.929], [0.0, 0.0, 2.929], [1.619, 2.805, 2.929], [3.239, 5.61, 2.929], [-4.865, 2.8, 4.889], [-3.245, 5.587, 4.882], [-1.643, 2.829, 4.887], [0.034, 5.611, 4.892], [0.035, 0.008, 4.884], [1.609, 2.77, 4.888], [3.207, 5.609, 4.888], [-6.452, 3.73, 5.637], [3.227, 3.726, 5.509], [-3.268, 3.73, 5.604], [-1.616, 6.536, 5.482], [-1.618, 0.934, 5.453], [0.002, 3.734, 5.532], [1.62, 6.572, 5.624], [-1.619, 0.885, 7.374], [-1.619, 6.526, 7.413], [3.245, 3.704, 7.447], [-0.011, 3.723, 7.476], [-3.302, 3.718, 7.564], [-6.425, 3.722, 7.609], [1.64, 6.59, 7.601], [-1.605, 8.392, 8.068], [-3.241, 5.588, 8.126], [3.249, 5.571, 8.081], [-1.638, 2.789, 8.07], [-0.004, 5.617, 8.096], [1.616, 2.806, 8.208], [-4.856, 2.814, 8.574], [-1.88, 2.131, 9.846], [6.01, 5.703, 9.968], [-2.861, 6.068, 10.004], [1.686, 3.575, 9.969], [-0.253, 5.57, 10.031], [3.487, 5.432, 10.088], [-4.92, 2.894, 10.674], [-6.962, 2.956, 11.169], [-2.992, 3.126, 11.251], [1.528, 5.212, 11.603], [-0.599, 2.264, 11.763], [-1.221, 4.093, 12.234], [-5.041, 4.678, 12.05], [-1.258, 7.09, 12.414], [3.741, 3.826, 12.567], [1.133, 1.759, 12.559], [-2.389, 1.379, 12.417], [-2.6, 5.513, 12.813], [5.139, 5.364, 13.168], [1.342, 6.795, 13.233], [-2.176, 2.895, 13.825], [1.119, 4.351, 14.021], [-3.931, 3.922, 13.68], [-6.258, 2.737, 14.616], [-0.485, 6.005, 15.051], [5.634, 5.433, 15.21], [1.205, 2.08, 15.358], [3.048, 3.582, 15.302], [-1.261, 3.32, 15.58], [2.146, 6.479, 15.676], [-6.388, 2.392, 16.944], [-2.391, 1.547, 17.33], [-2.864, 5.633, 15.794], [1.069, 4.193, 16.879], [3.725, 4.435, 17.803], [-1.043, 5.896, 17.722], [0.263, 1.6, 17.86], [-4.188, 3.821, 17.241], [-2.271, 7.849, 19.403], [1.732, 6.444, 18.245], [-5.582, 5.143, 19.228], [-1.417, 3.483, 18.763], [0.989, 4.269, 19.685], [-3.178, 5.061, 20.138], [-2.653, 1.478, 19.996], [-5.986, 2.628, 19.865], [3.532, 4.488, 20.65], [-0.766, 5.966, 20.448], [0.087, 1.708, 20.523], [-3.927, 3.076, 21.99], [-1.216, 3.728, 22.122], [-5.693, 5.069, 22.058], [1.473, 6.228, 22.182], [-2.052, 7.644, 22.062]]}, "structure_relaxed_in_r2scan": {"lattice_angstrom": [[6.478, 5.61, 0.0], [-8.097, 2.805, 0.0], [-0.199, 1.934, 38.411]], "species": ["Cu", "Cu", "Cu", "Cu", "Cu", "Cu", "Sc", "Cu", "Cu", "Sc", "Sc", "Sc", "O", "O", "O", "O", "O", "O", "Sc", "O", "O", "Sc", "Sc", "Sc", "Sc", "O", "O", "O", "O", "O", "Zn", "O", "O", "Zn", "Zn", "Zn", "Zn", "Zn", "Zn", "Zn", "Zn", "Zn", "Zn", "Zn", "Zn", "Zn", "O", "O", "O", "O", "O", "O", "O", "Zn", "Zn", "Zn", "Zn", "Zn", "Zn", "Zn", "O", "O", "O", "O", "O", "O", "O", "Zn", "Zn", "Zn", "Zn", "Zn", "Zn", "Zn", "O", "O", "O", "O", "O", "O", "O", "Zn", "Zn", "Zn", "Zn", "Zn", "Zn", "Zn", "O", "O", "O", "O", "O", "O", "O", "Zn", "Zn", "Zn", "Zn", "Zn", "Zn", "Zn", "O", "O", "O", "O", "O", "O", "O", "Zn", "Zn", "Zn", "Zn", "Zn", "Zn", "Zn", "O", "O", "O", "O", "O", "O", "O", "Zn", "Zn", "Zn", "Zn", "Zn", "Zn", "Sc", "O", "O", "Cu", "O", "Sc", "O", "Sc", "Sc", "Sc", "Sc", "O", "O", "Cu", "O", "Zn", "Sc", "Cu", "Cu", "Sc", "Cu", "Cu", "Sc", "Sc", "Cu", "Cu", "Cu", "Cu", "Sc", "Sc", "Sc", "Sc", "Cu", "Cu", "Cu", "Cu", "Sc", "Sc", "Sc", "Sc", "Cu", "Cu", "Cu", "Cu", "Sc", "Sc", "Sc", "Sc"], "cartesian_positions_angstrom": [[4.282, 4.98, -15.714], [-2.981, 3.43, -15.364], [1.271, 2.006, -14.933], [-4.394, 5.444, -15.287], [-7.833, 2.6, -15.352], [0.394, 6.328, -14.892], [-3.467, 0.872, -13.719], [2.214, 3.942, -13.795], [-2.488, 6.583, -14.014], [-1.092, 4.607, -12.674], [-4.615, 4.202, -12.805], [-0.18, 0.812, -12.786], [-4.279, 2.108, -12.32], [3.003, 3.222, -12.055], [-2.154, 0.518, -12.092], [-2.83, 4.287, -11.796], [-6.449, 3.699, -11.988], [-0.591, 2.754, -12.049], [-6.182, 1.721, -11.64], [-1.73, 7.163, -12.164], [0.061, 5.199, -11.05], [-2.505, 2.355, -11.169], [1.29, 3.397, -10.883], [4.408, 4.237, -11.034], [-0.671, 5.871, -9.247], [-2.564, 6.366, -9.505], [0.301, 7.564, -9.629], [2.702, 4.471, -9.825], [0.548, 2.308, -9.42], [-2.858, 2.086, -9.28], [-6.955, 3.446, -8.629], [-0.352, -0.015, -7.549], [0.334, 5.17, -7.665], [2.486, 5.213, -8.052], [3.029, 2.283, -7.436], [0.404, 3.136, -7.598], [-1.656, 1.585, -7.774], [-4.308, 2.761, -8.229], [-3.251, 6.86, -7.755], [-4.815, 2.822, -5.519], [-3.242, 5.624, -5.595], [-1.557, 2.813, -5.684], [0.041, 5.604, -5.651], [-0.022, 0.011, -5.559], [1.629, 2.831, -5.462], [3.261, 5.636, -5.706], [-6.46, 3.711, -4.913], [3.239, 3.789, -4.852], [-3.19, 3.753, -4.935], [-1.578, 6.522, -4.963], [-1.64, 0.923, -4.886], [0.005, 3.777, -4.872], [1.622, 6.571, -4.956], [-6.478, 3.74, -2.929], [3.239, 3.74, -2.929], [-3.239, 3.74, -2.929], [-1.619, 6.545, -2.929], [-1.619, 0.935, -2.929], [0.0, 3.74, -2.929], [1.619, 6.545, -2.929], [-4.858, 2.805, -2.296], [-3.239, 5.61, -2.296], [-1.619, 2.805, -2.296], [0.0, 5.61, -2.296], [0.0, 0.0, -2.296], [1.619, 2.805, -2.296], [3.239, 5.61, -2.296], [-4.858, 2.805, -0.316], [-3.239, 5.61, -0.316], [-1.619, 2.805, -0.316], [0.0, 5.61, -0.316], [0.0, 0.0, -0.316], [1.619, 2.805, -0.316], [3.239, 5.61, -0.316], [-6.478, 3.74, 0.316], [3.239, 3.74, 0.316], [-3.239, 3.74, 0.316], [-1.619, 6.545, 0.316], [-1.619, 0.935, 0.316], [0.0, 3.74, 0.316], [1.619, 6.545, 0.316], [-6.478, 3.74, 2.296], [3.239, 3.74, 2.296], [-3.239, 3.74, 2.296], [-1.619, 6.545, 2.296], [-1.619, 0.935, 2.296], [0.0, 3.74, 2.296], [1.619, 6.545, 2.296], [-4.858, 2.805, 2.929], [-3.239, 5.61, 2.929], [-1.619, 2.805, 2.929], [0.0, 5.61, 2.929], [0.0, 0.0, 2.929], [1.619, 2.805, 2.929], [3.239, 5.61, 2.929], [-4.858, 2.798, 4.898], [-3.246, 5.58, 4.891], [-1.64, 2.825, 4.897], [0.04, 5.61, 4.903], [0.039, 0.003, 4.896], [1.611, 2.773, 4.896], [3.21, 5.61, 4.897], [-6.448, 3.732, 5.628], [3.231, 3.726, 5.51], [-3.261, 3.726, 5.615], [-1.617, 6.527, 5.478], [-1.614, 0.929, 5.458], [0.002, 3.732, 5.537], [1.626, 6.57, 5.626], [-1.616, 0.886, 7.385], [-1.612, 6.503, 7.415], [3.247, 3.705, 7.455], [-0.009, 3.722, 7.49], [-3.294, 3.708, 7.592], [-6.406, 3.722, 7.609], [1.647, 6.592, 7.622], [-1.584, 8.384, 8.033], [-3.242, 5.585, 8.14], [3.252, 5.569, 8.088], [-1.631, 2.774, 8.099], [0.01, 5.612, 8.101], [1.623, 2.807, 8.219], [-4.856, 2.817, 8.582], [-1.83, 2.086, 9.887], [6.032, 5.646, 9.927], [-2.794, 6.053, 10.006], [1.642, 3.589, 9.978], [-0.272, 5.588, 10.044], [3.562, 5.35, 10.091], [-4.937, 2.936, 10.702], [-6.982, 2.988, 11.133], [-2.968, 3.083, 11.186], [1.556, 5.245, 11.586], [-0.626, 2.225, 11.792], [-1.248, 4.074, 12.192], [-5.025, 4.649, 12.016], [-1.312, 7.108, 12.364], [3.71, 3.827, 12.55], [1.129, 1.744, 12.554], [-2.444, 1.398, 12.472], [-2.622, 5.523, 12.772], [5.088, 5.365, 13.206], [1.333, 6.824, 13.22], [-2.189, 2.971, 13.804], [1.128, 4.375, 14.014], [-3.941, 3.996, 13.746], [-6.277, 2.724, 14.596], [-0.522, 6.003, 15.036], [5.647, 5.414, 15.202], [1.197, 2.1, 15.3], [3.061, 3.594, 15.297], [-1.275, 3.3, 15.576], [2.14, 6.462, 15.681], [-6.349, 2.392, 16.931], [-2.35, 1.48, 17.315], [-2.884, 5.61, 15.881], [1.048, 4.182, 16.876], [3.705, 4.4, 17.807], [-1.001, 5.902, 17.724], [0.299, 1.608, 17.818], [-4.113, 3.708, 17.33], [-2.286, 7.883, 19.32], [1.757, 6.427, 18.271], [-5.568, 5.135, 19.211], [-1.425, 3.482, 18.687], [0.961, 4.236, 19.664], [-3.17, 5.105, 20.096], [-2.626, 1.477, 19.993], [-6.019, 2.651, 19.829], [3.506, 4.497, 20.618], [-0.758, 5.997, 20.407], [0.081, 1.74, 20.475], [-3.939, 3.118, 21.954], [-1.239, 3.756, 22.1], [-5.712, 5.074, 22.058], [1.4, 6.268, 22.166], [-2.122, 7.704, 21.98]]}}], "notes_on_the_results": {"notes": ["in cell 1 one or more of the contact's atoms have at least four O neighbours, as in their oxide, which the mixed layer's thickness can miss; the barrier is that of this reacted interface", "in cell 1 the two interfaces together hold much more O than the semiconductor's formula gives, as the search could add and remove atoms; a real contact with less O to draw on could have another barrier", "at electron barriers under 0.37 eV the Fermi level is inside r²SCAN's own conduction band, whose electrons may hold the barrier up", "in its cell the two crystals have mixed, so the interface isn't abrupt: the barrier there is that of the mixed layer found, and not of the contact's own crystal and face, and the interface energy includes the heat of that reaction, as far as this thin cell and short search let it go", "the search could add or remove atoms at the chemical potentials given, as if from a reservoir, and the interface energy includes what that gained; had the two crystals been their only source, with pure elements left over, the same cells would give −4.22 J/m², or less if those elements reacted in turn"]}, "run_times": ["structure search with the learned potential PET-MAD (177 atoms): 525 s on 16 vCPUs (Intel Xeon).", "r²SCAN relaxation in our DFT code (177 atoms): 199 s on 16 vCPUs (Intel Xeon).", "r²SCAN single point in our DFT code (177 atoms): 1,870 s on 16 vCPUs (Intel Xeon)."]}